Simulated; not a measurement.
{"formula": "SrCaNi10", "space_group": "Pmmm", "property": "plasma frequency and Fermi velocity", "method": {"name": "r²SCAN", "program": "The DFT code and BoltzTraP2 26.3.1", "known_error": "In our tests on 28 metals, its plasma frequencies missed the measured ones by 13% in the median and were mostly too high, most of all in the magnets Fe and FeSn, at 1.7 and 2.6 times the measured."}, "notes": ["BoltzTraP2 interpolated the bands from 10368 irreducible k-points. The sums over the Fermi surface are at 300 K, without spin–orbit coupling. The plasma frequency is Drude's, unscreened. All electrons are taken to have one mean free path λ, which isn't calculated. Correlations that make electrons heavier are left out.", "These are the figures of the magnetic order that is given, and can change much with that order.", "The remaining notes are on the crystal's structure and ground state.", "r²SCAN can give a metal moments that are too large, or that the real one lacks, and can choose the wrong order."], "values": {"plasma_frequency_eV": 4.05, "rms_fermi_velocity_1e5_m_per_s": 3.13, "resistivity_times_mean_free_path_1e-16_ohm_m2": 11.5, "lowest_plasma_frequency_eV": 3.81, "highest_plasma_frequency_eV": 4.44, "resistivity_times_mean_free_path_along_best_axis_1e-16_ohm_m2": 9.01, "resistivity_times_mean_free_path_along_worst_axis_1e-16_ohm_m2": 13.6, "spin_polarisation_of_current_percent": 16}, "structure": {"cell": {"a": 3.89, "b": 4.949, "c": 8.584}, "sites": [["Sr", "1a", 0, 0, 0], ["Ca", "1g", 0, 0.5, 0.5], ["Ni", "1d", 0.5, 0, 0.5], ["Ni", "1f", 0.5, 0.5, 0], ["Ni", "2q", 0, 0, 0.3394], ["Ni", "2r", 0, 0.5, 0.1737], ["Ni", "4v", 0.5, 0.2528, 0.2552]], "relaxed_in": "r²SCAN", "starting_structure": "a calculated one from the Alexandria database"}, "ground_state": {"method": "r²SCAN", "program": "dft", "energy_above_hull_meV_per_atom": 22, "magnetic_order": "ferromagnetic"}, "notes_on_the_results": {"notes": ["The plasma frequency is 4.44 eV along a, 3.88 along b and 3.81 along c, with a root mean square of 4.05.", "The resistivity times λ is 9.01 × 10⁻¹⁶ Ω m² along a, 13.0 along b and 13.6 along c, with a harmonic mean of 11.5.", "The mean plasma frequency is 3.09 eV for the majority spin and 2.62 eV for the minority spin, which add in squares. In these sums the two spins have 0.13 and 0.75 states per eV and atom, with root-mean-square velocities of 6.11 and 2.20 × 10⁵ m/s. With one relaxation time, the current's spin polarisation is 16%, in favour of the majority spin."]}, "run_times": {"this_property": ["r²SCAN single point with band energies, 52 runs (12 atoms, 504 k-points, spin-polarised): from 20 s (bands at 344 k-points) to 86 s (bands at 370 k-points) on 16 vCPUs, summing to 31 min.", "BoltzTraP2, band interpolation and Boltzmann transport, 4 runs (12 atoms): from 13 s (24 bands, 224 irreducible k-points) to 21 s (23 bands, 1,428 irreducible k-points) on 4 vCPUs (Intel Xeon), summing to 63 s.", "BoltzTraP2, band interpolation and Boltzmann transport, 2 runs (12 atoms, 24 bands): 63 s (3,784 irreducible k-points) and 6.3 min (10,368 irreducible k-points) on 32 vCPUs (AMD EPYC).", "Together these used 12 vCPU-hours."]}}